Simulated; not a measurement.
{"formula": "HgFe2Br6Cl2", "space_group": "P-3", "property": "effective masses", "method": {"name": "r²SCAN+U+rVV10 without spin–orbit coupling or phonons, as the bare bands' conductivity masses, averaged over each edge's carriers at 300 K", "program": "The DFT code and BoltzTraP2 26.3.1"}, "notes": ["A carrier's mass is the harmonic mean over directions.", "The distance to the next band is the least at one k-point, among the states within 0.1 eV of the edge.", "The masses are averaged over magnetic domains.", "Spin–orbit coupling on its heavy atoms can change the masses markedly.", "The moments are held in their order, which a real crystal may have lost at 300 K. Another order, even of nearly the same energy, can halve or double a heavy mass.", "These masses can depend strongly on the U, and with the same U two codes differed by a quarter in one of our tests. Real carriers in such a crystal may hop as small polarons, which are left out.", "The remaining notes are on the crystal's structure and ground state.", "In our tests on five chlorides and bromides, the gap in r²SCAN with a U was up to 1.5 eV too narrow.", "r²SCAN+U+rVV10 can choose the wrong magnetic order, or give one to a crystal that really has none."], "caution": "Some of these results are doubtful; see the notes after them.", "values": {"electron_mass_mₑ": 6.6, "electron_masses_by_direction_mₑ": {"in the ab plane": 4.7, "along c": 39}, "electron_density_of_states_mass_mₑ": 5.0, "effective_density_of_conduction_states_at_300_K_per_cm3": 2.8e+20, "distance_to_the_next_conduction_band_of_its_spin_eV": 0.12, "hole_mass_mₑ": 3.5, "hole_masses_by_direction_mₑ": {"in the ab plane": 4.2, "along c": 2.6}, "hole_density_of_states_mass_mₑ": 4.2, "effective_density_of_valence_states_at_300_K_per_cm3": 2.1e+20, "distance_to_the_next_valence_band_of_its_spin_eV": 0.01}, "structure": {"cell": {"a": 6.671, "c": 9.273}, "sites": [["Hg", "1a", 0, 0, 0], ["Fe", "2d", "1/3", "2/3", 0.2636], ["Br", "6g", -0.0097, 0.3355, 0.1783], ["Cl", "2d", "1/3", "2/3", 0.4945]], "relaxed_in": "r²SCAN+U+rVV10 (U = 2.5 eV on Fe)", "starting_structure": "a calculated one from the Alexandria database"}, "ground_state": {"method": "r²SCAN+U+rVV10", "program": "dft", "energy_above_hull_meV_per_atom": 86, "magnetic_order": "antiferromagnetic"}, "notes_on_the_results": {"notes": ["The magnetic cell is twice as large as the crystal's primitive cell. That folds the bands, so the next band can be the same one, brought from another wavevector.", "The remaining notes are on the crystal's structure and ground state.", "In its magnetic order, a distortion shifts atoms by up to 0.01 Å, which is averaged out in the structure that is given."], "on_the_method": {"known_error": "We have no test on magnets or on bands as narrow as its electrons' and holes', whose masses depend strongly on the functional and the U, and whose real carriers often hop as small polarons."}}, "run_times": {"this_property": ["r²SCAN+U+rVV10 single point with band energies, 5 runs (22 atoms, 72 k-points, spin-polarised): from 26 s (bands at 37 k-points) to 3.3 min (bands at 274 k-points) on 16 vCPUs, summing to 9.6 min.", "BoltzTraP2, band interpolation and Boltzmann transport (22 atoms, 30 bands, 553 irreducible k-points): 11 s on 4 vCPUs (AMD EPYC).", "Together these used 2.6 vCPU-hours."]}}